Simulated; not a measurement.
{"formula": "(SF3)(BF4)", "space_group": "Pnma", "property": "relaxed structure and formation energy", "method": {"name": "r²SCAN+rVV10", "program": "dft", "known_error": "On crystals of molecules or chains in our tests, it missed measured formation enthalpies by 0.07 eV per atom and volumes by 3% on average; but in 131 F-rich crystals, r²SCAN+rVV10, mostly without a U, made every volume smaller than the measured one, by 6% on average. Its competing phases and elements may have used any of our builds. Put on one zero, their energies agreed within 0.13 meV per atom in nine of ten, but about one magnetic run in fifty ended in another state."}, "notes": ["A learned potential took the relaxation's first steps, and DFT finished it. No distortion of lower symmetry was looked for, except any that an order of spins or orbitals brings, so the crystal may be unstable against one.", "The hull is built from a list of measured and predicted phases of these elements, in the same method. Most of those were relaxed by a learned potential and then loosely by DFT, which in a few left the potential's cell as it was.", "The cohesive energy is relative to free atoms, and not to free molecules.", "A label such as F1 counts that element's sites, in the structure's order.", "Our list of phases has no other structure of this formula, so none was compared.", "In a crystal of molecules, the gap in r²SCAN+rVV10 was typically 35 to 45% narrower than by G₀W₀ in our tests."], "structure": {"cell": {"a": 9.142, "b": 5.488, "c": 8.836}, "sites": [["B", "4c", 0.0163, 0.25, 0.1674], ["S", "4c", 0.2753, 0.25, 0.6105], ["F", "4c", 0.0733, 0.25, 0.0222], ["F", "4c", 0.2118, 0.25, 0.7701], ["F", "4c", 0.3625, 0.25, 0.3383], ["F", "8d", 0.0648, 0.0418, 0.2459], ["F", "8d", 0.1802, 0.0412, 0.5495]], "relaxed_in": "r²SCAN+rVV10", "before_relaxation": {"source": "a measured one from the Crystallography Open Database", "space_group": "Pnma", "cell": {"a": 9.599, "b": 5.755, "c": 8.974}, "sites": [["B", "4c", 0.0165, 0.25, 0.1766], ["S", "4c", 0.2817, 0.25, 0.6126], ["F", "4c", 0.0751, 0.25, 0.0346], ["F", "4c", 0.2248, 0.25, 0.7682], ["F", "4c", 0.3718, 0.25, 0.3402], ["F", "8d", 0.0591, 0.0524, 0.2501], ["F", "8d", 0.1953, 0.0545, 0.5535]]}}, "values": {"formation_energy_eV_per_atom": -2.39, "energy_above_hull_meV_per_atom": 0, "cohesive_energy_eV_per_atom": 4.12, "band_gap_eV": 6.04, "gap_is_direct": false, "least_direct_gap_eV": 6.06, "density_g_per_cm3": 2.63, "volume_Å3_per_atom": 12.31, "magnetic_order": "none", "dimensions_of_bonding": 0, "is_polar": false, "nearest_neighbours_Å": {"B–F": 1.38, "S–F": 1.53}, "neighbours": {"B": "4 F (1 at 1.38 and 3 at 1.41 Å)", "S": "3 F (1 at 1.53 and 2 at 1.54 Å)", "F1, F3 and F4": "1 B at 1.38 to 1.41 Å", "F2 and F5": "1 S at 1.53 to 1.54 Å"}, "lowest_mixture_of_other_formulas": [{"formula": "SF6", "space_group": "C2/m", "share_of_atoms": 0.518, "formation_energy_eV_per_atom": -1.961, "structure_is_from": "the Materials Project"}, {"formula": "BF3", "space_group": "P2_1/c", "share_of_atoms": 0.444, "formation_energy_eV_per_atom": -3.015, "structure_is_from": "the Materials Project"}, {"formula": "S", "share_of_atoms": 0.037}], "energy_above_that_mixture_meV_per_atom": -33}, "measured": ["Measured at an unlisted temperature: a = 9.599 Å, b = 5.755 Å and c = 8.974 Å (Gibler et al., Inorganic Chemistry, 1972; COD 4331443). The relaxed volume is 10.6% smaller. In the measured cell, the relaxed fractional coordinates put every atom within 0.17 Å of its measured place. One S atom's 3 nearest F in the measured crystal lie at a mean of 1.50 Å, and in the relaxed one the same atoms lie at a mean of 1.53 Å. Either the calculation or the measurement may be at fault, since published coordinates are often much less sure than the cell.", "Measured on SF4BF3 (phase not stated): formation enthalpy -2.332 eV/atom (298 K).", "Measured on SF4BF3 (phase not stated): formation enthalpy -2025 kJ/mol (298 K).", "Measured: volume 13.77 Å³/atom (diffraction)."], "notes_on_the_results": {"notes": ["Its volume ends 11% smaller than in the measured structure from which it began. The calculation leaves out thermal and zero-point expansion.", "The strongest bonds, judged by their lengths, form separate BF₄ and SF₃ groups, and the shortest contact between those is S–F at 2.48 Å.", "The formation energy is relative to α-rhombohedral B, orthorhombic S₈ and F₂ molecules.", "The relaxed crystal is itself among the listed phases, one from the Materials Project, and the Materials Project or the COD lists a sample in its space group.", "No moments survive from a start with parallel spins.", "The band gap is indirect, from a point near k = (0.01, 0.4, 0.01) to the zone-boundary point k = (0, 0.5, 0.5). The least direct gap lies at the zone-boundary point k = (0, 0.5, 0.5). Here k is in the reciprocal axes of the conventional cell."]}, "run_times": {"relaxation_and_ground_state": ["The learned potential PET-MAD, first guess at the structure, which DFT may not use (36 atoms): 23 s on 4 vCPUs (AMD EPYC).", "r²SCAN+rVV10 single point (36 atoms, 24 k-points, spin-polarised): 20 s on 4 vCPUs (Intel Xeon 6975P-C).", "r²SCAN+rVV10 relaxation, 2 runs (36 atoms): 57 s (90 k-points, 2 steps) and 74 s (24 k-points, 12 steps) on 4 vCPUs (Intel Xeon).", "r²SCAN+rVV10 single point with band energies, 4 runs (36 atoms, 24 k-points): from 22 s (bands at 6 k-points) to 46 s (bands at 21 k-points) on 4 vCPUs (Intel Xeon), summing to 2.1 min.", "Together these used 20 vCPU-minutes."]}}